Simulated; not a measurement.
{"formula": "BaCuSeF", "space_group": "P4/nmm", "property": "point defect", "of": {"defect": "Cu on Ba's site"}, "method": {"name": "HSE06 supercell at one k-point, with the atoms held where r²SCAN left them after a search in PBEsol, and corrected for its size", "program": "VASP 6.6.1, with our DFT code for the band gap and the permittivities, and pydefect 0.10.1 for the correction", "known_error": "This sort of defect wasn't checked systematically, but donors' levels deeper than 0.1 eV were 0.3 eV from measured ones on average, and anion vacancies' 0.5 eV."}, "notes": ["Charges from +1 to −3 were calculated, in a supercell of 64 atoms whose images lie 11.9 Å apart. There, at one mean-value k-point, away from Γ, VASP relaxed 13 defect structures with PBEsol, and then, with r²SCAN, the best at each charge that the defect held. A relaxation stops, often at its first step in the second functional, once it is predicted to gain under 4 meV more in the first or 8 meV in the second, and that gain is counted. One that runs out of steps may have up to 50 meV left. The size correction (after Kumagai and Oba) uses a static permittivity of 12.3 to 13.3 by axis.", "Where Cu has a partly filled d or f shell, its levels are less sure, since its structures and spins are r²SCAN's, and a hybrid too can misplace such a shell.", "The remaining notes are on the crystal's structure and ground state.", "r²SCAN puts Cu's and Ag's filled d levels too high, so such a compound's gap is typically 0.6 to 1.1 eV too narrow, and can close."], "caution": "Some of these results are doubtful; see the notes after them.", "structure": {"origin_choice": 2, "cell": {"a": 4.221, "c": 9.17}, "sites": [["Ba", "2c", 0.25, 0.25, 0.3288], ["Cu", "2a", 0.75, 0.25, 0], ["Se", "2c", 0.25, 0.25, 0.8483], ["F", "2b", 0.75, 0.25, 0.5]], "relaxed_in": "r²SCAN", "starting_structure": "a calculated one from the Materials Project"}, "values": {"host_band_gap_eV": 2.55, "stable_charges": [0, -1, -3], "further_charges_may_be_stable": true, "transition_levels": [{"charges": "0/-1", "above_valence_band_eV": 0.1, "below_conduction_band_eV": 2.45, "kind": "shallow acceptor"}, {"charges": "-1/-3", "above_valence_band_eV": 1.95, "below_conduction_band_eV": 0.6}]}, "ground_state": {"method": "r²SCAN", "program": "our DFT code", "energy_above_hull_meV_per_atom": 0, "magnetic_order": "none"}, "notes_on_the_results": {"notes": ["VASP then ran HSE06 on four of the defect's structures and on the perfect cell, with the atoms held. Those are the states that were stable in r²SCAN or might become so, and the hybrid hasn't tested any other charge. The valence-band top is the perfect cell's highest level, moved by r²SCAN's step from its k-point to the true top, and the gap of 2.5 eV is HSE06's by our DFT code.", "As the Fermi level rises through the gap, the defect's charge goes from 0 to −1, then −3. (0/−1) is shallow: no deeper state of its hole was found, and a hydrogen-like model with a calculated band mass of 1.2 free-electron masses binds it by roughly 0.099 eV. (−1/−3) lies 1.95 eV above the valence-band top and 0.60 eV below the conduction-band bottom. It takes more than one electron at once, but there the charge −2 lies 0.08 eV higher, so near that a negative U isn't shown. No positive state was found to be stable in the gap.", "Counting from the valence-band top, the study from r²SCAN's energies, in the same gap, has (0/−1) shallow, about 0.099 eV from the valence-band top by a hydrogen-like model; (−1/−2) at 1.53 eV; (−2/−3) at 1.63 eV.", "At a charge of −1, it has 4 F at 1.99 to 2.25 Å, where Ba had 4 F at 2.63 Å and 4 Se at 3.40 Å (of which 4 Se are now 4.16 to 4.22 Å away), and lies 1.3 Å off the site. At a charge of −3, it has 2 F at 2.12 to 2.54 Å, 3 Cu at 2.40 to 2.43 Å and 2 Se at 3.53 to 3.59 Å, where Ba had 4 F at 2.63 Å and 4 Se at 3.40 Å (of which 2 Se are now 3.94 to 4.06 Å away and 2 F are now 2.89 to 3.20 Å away), and lies 0.5 Å off the site, and 3 Cu atoms have moved 1.3 to 1.7 Å towards the defect's site.", "In HSE06 some of the charge is in a band at a charge of 0, so that state is left out.", "These further numbers aren't settled. A state at a charge of 0 isn't counted, since some of the charge is in a band. If it is counted, then by HSE06's own states, at 0, −1, −2 and −3, (0/−1) lies 0.14 eV above the valence-band top. The energy of so spread a hole depends on the cell. At its one k-point, the perfect crystal's highest filled level lies 0.10 eV below the valence-band top, and the hole gains up to 0.10 eV by exchange with itself.", "Places off the site weren't searched at a charge of −1, and so small an ion may lie lower at one. Only the nearest neighbours are listed, so longer bonds may be left out.", "A shallow level's depth isn't the hybrid's own, since the model takes its mass and permittivity from the study in r²SCAN. HSE06 often makes so wide a gap too narrow, by a few tenths of an eV or, in the widest, by over 2 eV, so levels may lie further from one edge or both than is given, and one just inside the true gap may be missed."]}, "run_times": {"this_property": ["Our DFT code, r²SCAN single point (8 atoms, 64 k-points): 8 s on 4 vCPUs (AMD EPYC).", "Our DFT code, HSE06 single point (8 atoms, 64 k-points): 27 s on 16 vCPUs (AMD EPYC).", "Our DFT code, r²SCAN single point with band energies (8 atoms, 128 k-points, bands at 4 k-points): 11 s on 4 vCPUs (AMD EPYC).", "Our DFT code, r²SCAN DFPT Γ-point phonons, permittivity and Born charges with their ground state (8 atoms, 100 k-points, further k-points of its own for the field's response): 45 s on 16 vCPUs (AMD EPYC).", "pydefect, finite-size charge corrections, 17 runs: 2 to 4 s each on 4 vCPUs, summing to 44 s.", "Its runs, timed or not, include those on the perfect crystal, and the semilocal search for the defect's structures."]}}